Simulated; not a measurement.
{"material": "Ca", "space_group": "P6_3/mmc (194)", "method": "Plane-wave PAW DFT in our DFT code, on a perfect, fully ordered crystal, which may really be disordered, or stable only at another pressure or temperature. The main method, r²SCAN, relaxed it at 0 K within its space group, and searched its primitive cell for a lower electronic or magnetic state. Its Fermi surface is in r²SCAN, PBEsol, LAK (the meta-GGA of Lebeda, Aschebrock and Kümmel) and HSE06, all from that structure and any moments, with no further search. Spin–orbit coupling is left out unless it's named. The interpolated bands were cut into sheets at a row of energies, for a thermal mean at 295 K, and Chambers's formula was summed over the electrons' semiclassical orbits on them, without magnetic breakdown. Except in any section on phonons, the scattering isn't calculated. Every state is assumed to have either the same mean free path λ or the same relaxation time, whose size then cancels from the weak-field Hall coefficient.", "definitions": "The Hall tensor R is that of E = (R B) × J, and is negative for electrons. Its mean is a third of its trace. The Hall density is 1/|eR|, from that mean, and counts the carriers only for a single round pocket. ρλ is the resistivity times an equal path, and its mean is that of the mean conductivity. The Hall mobility is the size of the mean R over the mean resistivity, so in an anisotropic metal it mixes directions. It's left out where the anisotropy is extreme, or puts it above the mobility for every choice of axes. The ballistic conductance is per area of the named plane. x lies along a, y in the plane of a and b, and z at right angles to both.", "tests": "Our tests, as shares of a Hall tensor's largest component (or of 0.5e-10 m³/C, if that is more), for assumed scattering: in the main method, finer meshes and sheets moved about 4,000 metals' tensors at 0 K by a median 0.3%, about one in 100 by over 10%, and the worst by 56%. Our own sum over the triangles stands in for the orbits where the usual sheets failed, where ρλ differs over tenfold between directions, or where the tensors at 0 and 295 K lie very far apart. In PBEsol, VASP with BoltzTraP2 repeated 131 cells of up to 8 atoms within a median 2.5% for equal paths and 5% for equal times, though a tenth were over about 20% off, and the worst 73%. The finer settings moved the mean transverse magnetoresistance at 100 T nm by a median 0.3% of itself and up to 20%, where it's over 0.001%. HSE06's k-mesh is twice as coarse as the others', and neither it nor the phonons' meshes were tested.", "lab_check": "Our Hall coefficients missed their lab check, which was fixed beforehand for equal paths. In 16 nonmagnetic elements at room temperature, the main method's differed from the measured ones by a median 59%, and had the wrong sign in 5 of the 14 that aren't near zero. For equal times they differed by 41%, with one of those signs wrong and another value near zero, and with the phonons' own scattering by 24% (in 15), with none wrong. Most of the measurements were taken at second hand, and one doubtful one was left out.", "series": ["Elemental metals: Hall coefficients"], "doubts": ["Some of these results are doubtful; see the notes after them."], "with_the_phonons'_scattering": {"method": "The linearised Boltzmann equation was solved at 295 K, at each functional's own 0 K lattice and without spin–orbit coupling, with harmonic phonons and their couplings from density-functional perturbation theory. It leaves out thermal expansion, anharmonicity, defects and all other scattering. The mean free path is ρλ over the resistivity, averaged over three axes.", "doubts": ["Some of these results are doubtful; see the notes after them."], "by_method": {"r²SCAN": {"Hall_coefficient_1e-10_m3_C": {"field along a": -0.708, "field along c": 0.045, "mean": -0.457}, "resistivity_uohm_cm": {"along a": 8.73, "along c": 6.94, "mean": 8.04}, "mean_free_path_nm": 20.4, "Hall_mobility_cm2_V_s": 5.7, "cell_lengths_A": [3.934, 3.934, 6.477]}, "PBEsol": {"Hall_coefficient_1e-10_m3_C": {"field along a": 0.989, "field along c": 2.31, "mean": 1.43}, "resistivity_uohm_cm": {"along a": 8.99, "along c": 7.39, "mean": 8.38}, "mean_free_path_nm": 26.2, "Hall_mobility_cm2_V_s": 17.0, "cell_lengths_A": [3.849, 3.849, 6.357]}, "RPBE": {"Hall_coefficient_1e-10_m3_C": {"field along a": -0.389, "field along c": 1.06, "mean": 0.095}, "resistivity_uohm_cm": {"along a": 8.49, "along c": 6.56, "mean": 7.73}, "mean_free_path_nm": 24.0, "cell_lengths_A": [3.973, 3.973, 6.534]}}, "the_resistivity's_lab_check": "This method passed its lab check on elemental metals. At room temperature the main method differed from the measured phonon-limited resistivities of 7 nonmagnetic cubic metals by 8% on average (6 too low), and gave no value for one hexagonal one. In the one magnet, whose scattering by spins it leaves out, it was 55% too low. It differed from less certain values for Ru by 13% on average (all too low).", "notes_on_the_results": {"doubts": ["In RPBE the program puts the Hall tensor's numerical error at over 5%.", "With the phonons' scattering, the methods disagree on the mean Hall coefficient's sign."]}}, "Hall_coefficient_at_295_K_for_assumed_scattering_1e-10_m3_C": {"r²SCAN": {"equal_mean_free_paths": {"field along a": 0.192, "field along c": 0.688, "mean": 0.358}, "equal_relaxation_times": {"field along a": -0.318, "field along c": 2.51, "mean": 0.624}}, "PBEsol": {"equal_mean_free_paths": {"field along a": 3.03, "field along c": 8.16, "mean": 4.74}, "equal_relaxation_times": {"field along a": 0.541, "field along c": 6.83, "mean": 2.64}}, "LAK": {"equal_mean_free_paths": {"field along a": -0.316, "field along c": -0.397, "mean": -0.343}, "equal_relaxation_times": {"field along a": -0.536, "field along c": 1.46, "mean": 0.129}}, "HSE06": {"equal_mean_free_paths": {"field along a": -0.738, "field along c": -0.803, "mean": -0.76}, "equal_relaxation_times": {"field along a": -0.688, "field along c": 0.59, "mean": -0.262}}}, "its_mean_for_equal_paths": {"sign": "The methods disagree on its sign.", "range_across_methods_1e-10_m3_C": 5.5, "as_percent_of_their_mean_size": 350.0, "equal_times_give_the_opposite_sign_in": ["LAK"]}, "by_band_in_r²SCAN_for_equal_paths": {"about": "The bands near the Fermi level, upwards in energy, but for those with next to no part. Two that a screw axis sticks together on a face of the zone count as one.", "bands": [{"percent_of_the_conductivity": 53.6, "part_of_the_mean_Hall_coefficient_1e-10_m3_C": 6.1}, {"percent_of_the_conductivity": 46.4, "part_of_the_mean_Hall_coefficient_1e-10_m3_C": -5.75}]}, "magnetoresistance": {"about": "The rise of the resistivity in a field, in % and to no finer than 0.001, for equal paths. It depends only on the field times the path. A mean is over fields and currents along x, y and z. These values have no lab check.", "transverse_mean": {"r²SCAN": {"100 T nm": 3.3, "1000 T nm": 80.0}, "PBEsol": {"100 T nm": 3.4, "1000 T nm": 80.0}, "LAK": {"100 T nm": 3.2, "1000 T nm": 78.0}, "HSE06": {"100 T nm": 3.3, "1000 T nm": 78.0}}, "longitudinal_mean": {"r²SCAN": {"100 T nm": 1.6, "1000 T nm": 35.0}, "PBEsol": {"100 T nm": 1.4, "1000 T nm": 31.0}, "LAK": {"100 T nm": 1.7, "1000 T nm": 35.0}, "HSE06": {"100 T nm": 1.7, "1000 T nm": 35.0}}, "in_r²SCAN_at_100_T_nm": {"field along x": {"current along x": 1.9, "current along y": 3.5, "current along z": 2.2}, "field along y": {"current along x": 3.6, "current along y": 1.8, "current along z": 2.2}, "field along z": {"current along x": 4.2, "current along y": 4.2, "current along z": 1.2}}}, "Fermi_surface": {"r²SCAN": {"rho_lambda_1e-16_ohm_m2": {"along a": 17.9, "along c": 14.1, "mean": 16.4}, "mean_speed_1e5_m_s": 5.12, "ballistic_conductance_1e15_S_m2": {"(0001)": 0.488, "(10-10)": 0.424, "(11-20)": 0.429, "(10-11)": 0.455}}, "PBEsol": {"rho_lambda_1e-16_ohm_m2": {"along a": 24.0, "along c": 15.1, "mean": 20.1}, "mean_speed_1e5_m_s": 4.67, "ballistic_conductance_1e15_S_m2": {"(0001)": 0.425, "(10-10)": 0.319, "(11-20)": 0.328, "(10-11)": 0.367}}, "LAK": {"rho_lambda_1e-16_ohm_m2": {"along a": 16.6, "along c": 14.1, "mean": 15.7}, "mean_speed_1e5_m_s": 5.37, "ballistic_conductance_1e15_S_m2": {"(0001)": 0.501, "(10-10)": 0.454, "(11-20)": 0.457, "(10-11)": 0.479}}, "HSE06": {"rho_lambda_1e-16_ohm_m2": {"along a": 15.1, "along c": 13.1, "mean": 14.4}, "mean_speed_1e5_m_s": 6.47, "ballistic_conductance_1e15_S_m2": {"(0001)": 0.54, "(10-10)": 0.499, "(11-20)": 0.502, "(10-11)": 0.521}}}, "at_0_K": {"Hall_coefficient_1e-10_m3_C": {"r²SCAN": {"equal_mean_free_paths": {"field along a": -0.159, "field along c": -0.008, "mean": -0.109}, "equal_relaxation_times": {"field along a": -0.157, "field along c": 2.96, "mean": 0.883}}}, "largest_change_of_a_component_with_finer_meshes_and_sheets_in_r²SCAN": {"equal_mean_free_paths": {"1e-10_m3_C": 0.012, "percent_of_the_largest_component": 7.7}, "equal_relaxation_times": {"1e-10_m3_C": 0.021, "percent_of_the_largest_component": 0.7}}}, "copper_calculated_likewise": {"Hall_coefficient_at_295_K_1e-10_m3_C": {"with_the_phonons'_scattering": {"r²SCAN": -0.399, "PBEsol": -0.389, "RPBE": -0.477}, "equal_mean_free_paths": {"r²SCAN": -0.357, "PBEsol": -0.358, "LAK": -0.35, "HSE06": -0.375}, "equal_relaxation_times": {"r²SCAN": -0.452, "PBEsol": -0.453, "LAK": -0.444, "HSE06": -0.472}}, "transverse_magnetoresistance_at_100_T_nm_percent": {"r²SCAN": 0.027, "PBEsol": 0.027, "LAK": 0.027, "HSE06": 0.028}}, "structure_in_r²SCAN": {"conventional_cell": {"lengths_A": [3.9343, 3.9343, 6.4772], "angles_deg": [90.0, 90.0, 120.0]}, "primitive_vectors_A": [[3.9343, 0.0, 0.0], [-1.9671, 3.4072, 0.0], [0.0, 0.0, 6.4772]], "fractional_sites": [["Ca", 0.3333, 0.6667, 0.25], ["Ca", 0.6667, 0.3333, 0.75]]}, "notes_on_the_results": {"doubts": ["In r²SCAN the search found a spin-polarised state 20 meV an atom lower, with next to no net moment on any atom. It wasn't taken, so the values are those of the state without spin. r²SCAN tends to overstate metals' magnetism, so the real crystal may have no such state.", "The mean Hall coefficient's sign depends on the scattering: r²SCAN's for equal paths is the opposite of that for the phonons' own scattering in r²SCAN, and so may be wrong.", "In r²SCAN its bands' parts of the mean Hall coefficient for equal paths nearly cancel, so unequal scattering could change even its sign."]}, "run_times": ["r²SCAN relaxation of the crystal, with a search for lower electronic states, in our DFT code (2 atoms): 75 s on 32 vCPUs (Intel Xeon).", "r²SCAN Fermi sheets at 295 K, with their orbits in a magnetic field, in our DFT code (2 atoms): 165 s on 16 vCPUs (AMD EPYC).", "r²SCAN Fermi sheets at 0 K, with their orbits in a magnetic field, in our DFT code, 2 runs (2 atoms): 15 to 45 s each on 16 vCPUs (Intel Xeon).", "PBEsol Fermi sheets at 295 K, with their orbits in a magnetic field, in our DFT code (2 atoms): 291 s on 16 vCPUs (Intel Xeon).", "LAK Fermi sheets at 295 K, with their orbits in a magnetic field, in our DFT code (2 atoms): 95 s on 16 vCPUs (AMD EPYC).", "HSE06 Fermi sheets at 295 K, with their orbits in a magnetic field, in our DFT code (2 atoms): 246 s on 16 vCPUs (Intel Xeon).", "r²SCAN phonons and their Hall coefficient, in our DFT code (2 atoms): 606 s on 32 vCPUs (AMD EPYC 9755).", "PBEsol relaxation of the crystal, with a search for lower electronic states, in our DFT code (2 atoms): 12 s on 32 vCPUs (AMD EPYC).", "PBEsol phonons and their Hall coefficient, in our DFT code (2 atoms): 416 s on 32 vCPUs (Intel Xeon).", "RPBE relaxation of the crystal, with a search for lower electronic states, in our DFT code (2 atoms): 38 s on 32 vCPUs (Intel Xeon).", "RPBE phonons and their Hall coefficient, in our DFT code (2 atoms): 261 s on 32 vCPUs (AMD EPYC)."]}